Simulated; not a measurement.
{"property": "capture of carriers at a defect's level", "host": "silicon", "formula": "Si", "space_group": "Fd-3m", "defect": "Zn on a site of Si next to Zn on a site of Si", "symbol": "Zn_Si–Zn_Si", "level": "(-1/-2)", "series": ["Capture at the levels of Zn_Si–Zn_Si in silicon", "Capture at the (-1/-2) level of Zn_Si in silicon, alone and with a neighbouring defect"], "method": "Every value is calculated by DFT, and not measured, in our plane-wave PAW DFT code. Each is under its method's name: the screened hybrid HSE06; DD-r²SCAN, which is r²SCAN with a share of 1/ε∞ = 0.089 of unscreened exact exchange; the middle-range hybrid HISS; or plain r²SCAN, whose gap is too narrow. The cell has 216 sites, on r²SCAN's lattice, with a shifted 2×2×2 k-mesh and smooth cutoffs centred on 300 eV (HSE06 and HISS) and 360 eV (DD-r²SCAN and r²SCAN). Each charge's start came from a search of many sites, shapes and spins in r²SCAN and HSE06, on an earlier build. HSE06 relaxed those starts. To find two states that a downhill path joins, one charge's structure is then given the other charge and relaxed. Each method relaxed both states at those spins, and followed each along the line through the minima, with closed shells kept unpolarised. Lower electronic states were searched for at both minima's structures, and not at the other points. The points take a looser SCF tolerance than the default, which moved a test's energy by under 0.2 meV. Where the carrier leaves its orbital on the defect, the difference of the two curves is extended as a straight line. Levels have Kumagai and Oba's correction (Phys. Rev. B 89, 195205), and count from that method's own band edges. Cross-sections follow Alkauskas, Yan and Van de Walle (Phys. Rev. B 90, 075202), on each method's anharmonic curves. All take HSE06's electron–phonon coupling with the bands within 26 meV of the edge, uncorrected for the cell's charge, and a point charge's Sommerfeld factor at HSE06's harmonic mean mass. That analysis is by our own code. There is no spin–orbit coupling, dispersion term, vibrational entropy or narrowing of the gap by vibrations.", "lab_check": {"result": "This kind missed most of the marks that were set before it was compared with measurements. Only its levels passed. The figures are HSE06's, mostly for Si, Ge and GaN, and no gate oxide or silicon nitride was checked.", "levels": "Passed in HSE06 and DD-r²SCAN, and missed in the other two. 55 of 57 were found, and missed by 0.13 eV on average (10% of the gap), and by up to 0.67. DD-r²SCAN's missed by 0.13, HISS's by 0.18 and r²SCAN's by 0.28. Differences within a host missed by 0.14 eV, which is 90% of their mean size, though those over 0.2 eV had the right sign in 93% of pairs. The only three in oxides (Ga₂O₃ and ZnO) were all about 0.4 eV too shallow (34 to 71% of their depth). HSE06's gaps of GaN and AlN are 8% too narrow, and the other hybrids' 5 to 16% too wide. Oxides' gaps may be further off.", "relaxation_energies": "Missed. 20 were too large by 0.17 eV on average (53% of the measured mean), as an offset and not a factor, and the other hybrids' were larger still. In GaN about 0.07 eV of that comes from how the measured ones are defined. Changes within a host were good to 28%, and those over 0.1 eV had the right sign in 96% of pairs. Ten phonon energies were 37% too low, largely as they leave out the ions beyond the cell.", "light": "Missed. All 16 energies were too low, by 0.45 eV on average (17%; DD-r²SCAN's missed by 12% and HISS's by 11%) and by up to 1.3 in ZnO, though changes over 0.2 eV within a host all had the right sign. Ten widths in GaN were within 11% on average, but their order was unreliable.", "cross_sections": "Missed badly. 30 of 44 got a value. The 16 that release under three times their relaxation energy were off by a median factor of 10, and by up to 10⁵. The other 14 were off by a median factor of about 6,000, and by up to 10¹⁰ or more, nearly all too low, as were all 7 at attractive centres.", "barriers": "Missed. The cross-sections' own had a value for only 11, which missed by 0.02 eV on average, or as much as their size. Of the 16 classical barriers on the curves, 8 were under 0.1 eV, and the rest were 0.12 to 2.3 eV. So a high barrier or a small cross-section here doesn't show that the real capture is slow."}, "known_error": "A random sample, of 69 levels of 25 defects, was repeated in HSE06 in a cell about twice as large, at one k-point. In gaps over 2 eV the levels moved by 0.3% of the gap on average, the relaxation energies by 1.5% of their mean and the barriers by 5% of theirs. In narrower gaps those were 1.3%, 7% and 27%, the last mostly in a few cases. Cross-sections typically moved under twofold, but at worst by over 10⁵ (in Ge). By the later, fuller set of those repeats, about one in nine distances between the minima, and one in seven Huang–Rhys factors, moved by 10% or more. Searching 26 crossings in all coordinates changed their barriers by about 20% of their mean, and lowered 5 by over 0.1 eV. In a small cell, VASP's HSE06 repeated 172 sums of the two relaxation energies to 0.3% of their mean in the wider gaps, and to 0.5% in the narrower. In one more it ended in another electronic state, and was 55% higher. A barrier that rests on an extended curve is rough. Searching 61 defects again, with three times the random moves, found a lower state at 7 of their 183 stable charges (4%).", "definitions": "Q is the mass-weighted distance along the straight line from the higher charge's minimum (x = 0) to the lower's (x = 1). A charge's relaxation energy is its energy at the other's structure above its own minimum. Its phonon energy is from the cell's curvature along Q about that minimum, and its Huang–Rhys factor counts the phonons in its relaxation. A barrier on the curves is the least classical energy at which the two states meet, with the carrier at its band's edge. Tunnelling or a crossing off the line can make a real activation energy far lower, and a repulsive centre's field adds to it. Marcus's is (released − λ)²/4λ, for the mean relaxation energy λ, where the two are within twofold. A capture is inverted if it releases more than the final charge's relaxation energy. Light's energies are vertical ones, between the level and that band's edge. They're given where they lie in the gap and both charges keep the carrier on the defect, and don't show that it glows. A width is at half height, for a Gaussian. It takes one vibration along the line for all those in the cell, and so is narrower than they would give wherever soft and stiff ones both take part. A cross-section is for direct capture by many phonons alone, into one final structure, and is the coefficient over √(3kT/m), with the density-of-states mass. It leaves out capture through excited or hydrogen-like states, other vibrations, Auger capture and light, so a real one can be far larger. The carrier is taken to be in its band, though many oxides trap holes by themselves. A host's atom between the sites, with an empty site beside it, has sometimes just swung aside by about 1 Å, with its bonds whole. A small v is a vacancy.", "notes_with_values_in_HSE06_unless_they_name_another_method": ["Some of these results are doubtful; see the notes after them."], "band_gap_eV": {"HSE06": 1.14, "DD-r²SCAN": 1.15, "HISS": 1.42, "r²SCAN": 0.77}, "level_above_valence_band_eV": {"HSE06": 0.57, "DD-r²SCAN": 0.58, "HISS": 0.66, "r²SCAN": 0.47}, "distance_between_the_minima_u½Å": {"HSE06": 0.95, "DD-r²SCAN": 0.9, "HISS": 1.04, "r²SCAN": 0.56}, "longest_move_of_an_atom_Å": {"HSE06": 0.05, "DD-r²SCAN": 0.05, "HISS": 0.06, "r²SCAN": 0.04}, "states": [{"charge": -1, "net_spin_μB": 1, "structure_in_HSE06": "One Zn lies on a 4-fold site of Si, with 3 Si at 2.33 to 2.38 Å and 1 Zn at 2.87 Å. One Zn lies on a 4-fold site of Si, with 3 Si at 2.33 to 2.38 Å and 1 Zn at 2.87 Å. Those two atoms are 2.87 Å apart.", "relaxation_energy_eV": {"HSE06": 0.04, "DD-r²SCAN": 0.04, "HISS": 0.06, "r²SCAN": 0.02}, "phonon_energy_meV": {"HSE06": 21, "DD-r²SCAN": 21, "HISS": 22, "r²SCAN": 25}, "Huang_Rhys_factor": {"HSE06": 2.0, "DD-r²SCAN": 1.8, "HISS": 2.7, "r²SCAN": 0.9}}, {"charge": -2, "net_spin_μB": 0, "structure_in_HSE06": "One Zn lies on a 4-fold site of Si, with 3 Si at 2.34 Å and 1 Zn at 2.93 Å. One Zn lies on a 4-fold site of Si, with 3 Si at 2.34 Å and 1 Zn at 2.93 Å. Those two atoms are 2.93 Å apart.", "relaxation_energy_eV": {"HSE06": 0.06, "DD-r²SCAN": 0.05, "HISS": 0.07, "r²SCAN": 0.03}, "phonon_energy_meV": {"HSE06": 23, "DD-r²SCAN": 23, "HISS": 24, "r²SCAN": 26}, "Huang_Rhys_factor": {"HSE06": 2.5, "DD-r²SCAN": 2.2, "HISS": 3.1, "r²SCAN": 0.97}}], "electron_capture": {"reaction": "Zn_Si–Zn_Si(-1) + e⁻ → Zn_Si–Zn_Si(-2)", "centre": "repulsive", "energy_released_eV": {"HSE06": 0.57, "DD-r²SCAN": 0.57, "HISS": 0.76, "r²SCAN": 0.3}, "barrier_rests_on_an_extended_curve_in": "r²SCAN", "barrier_on_the_curves_eV": {"HSE06": 0.9, "DD-r²SCAN": 0.99, "HISS": 1.38, "r²SCAN": 0.52}, "Marcus's_barrier_eV": {"HSE06": 1.36, "DD-r²SCAN": 1.56, "HISS": 1.79, "r²SCAN": 0.8}, "emitted_light_eV": {"HSE06": 0.51, "DD-r²SCAN": 0.52, "HISS": 0.69, "r²SCAN": 0.27}, "its_width_at_0_K_eV": {"HSE06": 0.09, "DD-r²SCAN": 0.08, "HISS": 0.1, "r²SCAN": 0.06}, "absorbed_light_that_frees_the_carrier_eV": {"HSE06": 0.61, "DD-r²SCAN": 0.61, "HISS": 0.82, "r²SCAN": 0.32}, "doubts_on_the_cross_section": "In HSE06 the capture releases over three times its relaxation energy, where one vibration gives far too little, and other routes usually take over. The coupling is that of one of several orbitals of nearly the same energy, so the carrier's own may differ.", "direct_multiphonon_cross_section_at_300_K_cm²": {"HSE06": "under 1e-24", "DD-r²SCAN": "under 1e-24", "HISS": "under 1e-24", "r²SCAN": 3.6e-22}, "in_HSE06": {"coupling_eV_per_u½Å": 0.0031, "coupling_taken_at": "Zn_Si–Zn_Si(-2)", "Sommerfeld_factor_at_300_K": 0.034}}, "hole_capture": {"reaction": "Zn_Si–Zn_Si(-2) + h⁺ → Zn_Si–Zn_Si(-1)", "centre": "attractive", "energy_released_eV": {"HSE06": 0.57, "DD-r²SCAN": 0.58, "HISS": 0.66, "r²SCAN": 0.47}, "barrier_rests_on_an_extended_curve_in": "HISS and r²SCAN", "barrier_on_the_curves_eV": {"HSE06": "not found, as the level stops moving", "DD-r²SCAN": "not found, as the level stops moving", "HISS": 2.1, "r²SCAN": "over 2.5"}, "Marcus's_barrier_eV": {"HSE06": 1.39, "DD-r²SCAN": 1.61, "HISS": 1.31, "r²SCAN": 2.14}, "emitted_light_eV": {"HSE06": 0.53, "DD-r²SCAN": 0.54, "HISS": 0.6, "r²SCAN": 0.45}, "its_width_at_0_K_eV": {"HSE06": 0.06, "DD-r²SCAN": 0.06, "HISS": 0.07, "r²SCAN": 0.05}, "absorbed_light_that_frees_the_carrier_eV": {"HSE06": 0.63, "DD-r²SCAN": 0.63, "HISS": 0.73, "r²SCAN": 0.5}, "doubts_on_the_cross_section": "An attractive centre often captures much faster through its hydrogen-like states.", "direct_multiphonon_cross_section_at_300_K_cm²": {"HISS": "under 1e-24", "r²SCAN": "under 1e-24"}, "in_HSE06": {"coupling_eV_per_u½Å": 0.031, "coupling_taken_at": "Zn_Si–Zn_Si(-1)", "Sommerfeld_factor_at_300_K": 14.0}}, "agreement_between_methods": {"the_level_lies": {"in the gap's upper half": "HSE06, DD-r²SCAN and r²SCAN", "in the gap's lower half": "HISS"}, "the_lower_barrier_on_the_curves_is": {"the electron's": "HISS and r²SCAN"}, "the_electron's_capture_is": {"inverted": "HSE06, DD-r²SCAN, HISS and r²SCAN"}, "the_hole's_capture_is": {"inverted": "HSE06, DD-r²SCAN, HISS and r²SCAN"}, "range_of_λ_among_the_hybrids_as_percent_of_its_mean": 42}, "atoms_in_HSE06": {"orbital_that_takes_the_carrier": "By Löwdin's projections at x = 0.5 and one k-point, which can make like atoms differ, it has 15% on Si4 (mostly p) and 15% on Si3 (mostly p), and 19% on the half of the atoms that is furthest from the defect.", "bonds_and_near_distances_that_change_most_Å_from_-1_to_-2": ["Zn1–Zn2 2.867 → 2.931", "Si5–Zn2 2.375 → 2.338", "Si6–Zn1 2.375 → 2.338", "Si3–Zn2 2.374 → 2.338", "Si4–Zn1 2.374 → 2.339", "Si7–Si8 2.353 → 2.339"], "columns": "atom | place at x = 0, in Å from the defect's middle | move to x = 1, in Å | moments at x = 0 and 1, in μB", "nearest_atoms": ["Zn1 | -0.84 0.80 0.84 | 0.00 0.05 0.00 | 0.07 0.00", "Zn2 | 0.84 -0.80 -0.84 | 0.00 -0.05 0.00 | 0.07 0.00", "Si1 | 2.05 0.79 -2.05 | -0.02 -0.01 0.02 | 0.01 0.00", "Si2 | -2.05 -0.79 2.05 | 0.02 0.01 -0.02 | 0.01 0.00", "Si3 | -0.78 -2.07 -2.03 | 0.00 0.03 -0.01 | 0.08 0.00", "Si4 | 0.78 2.07 2.03 | 0.00 -0.03 0.01 | 0.08 0.00", "Si5 | 2.03 -2.06 0.78 | 0.01 0.03 0.00 | 0.08 0.00", "Si6 | -2.03 2.06 -0.78 | -0.01 -0.03 0.00 | 0.08 0.00", "Si7 | -3.41 0.68 -2.06 | -0.01 0.01 -0.02 | 0.02 0.00", "Si8 | -4.78 2.04 -3.42 | -0.01 0.00 -0.01 | 0.01 0.00"]}, "curves_in_HSE06": {"columns": "x | Q in u½Å | the cell's energy in eV above its own minimum, of Zn_Si–Zn_Si(-1) | of Zn_Si–Zn_Si(-2). Brackets mark a point that the curve leaves out, as one charge's electrons are changing their state there or before it, and a dash one that wasn't obtained.", "points": ["-7.26 | -6.89 | 2.580 | 3.486", "-5.26 | -4.99 | 1.389 | 2.078", "-3.44 | -3.26 | 0.599 | 1.071", "-1.73 | -1.64 | 0.151 | 0.413", "0.00 | 0.00 | 0.000 | 0.056", "0.25 | 0.24 | 0.003 | 0.032", "0.50 | 0.47 | 0.011 | 0.014", "0.75 | 0.71 | 0.025 | 0.004", "1.00 | 0.95 | 0.042 | 0.000", "2.58 | 2.45 | 0.210 | 0.140", "4.26 | 4.05 | (0.662) | 0.597", "6.01 | 5.70 | (1.439) | 1.391", "7.91 | 7.50 | – | 2.582"]}, "host_crystal": {"primitive_cell_Å": ["0.0000 2.7221 -2.7221", "-2.7221 -2.7221 0.0000", "0.0000 2.7221 2.7221"], "supercell_matrix": [[-3, -6, -3], [-3, 0, 3], [-3, 0, -3]], "nearest_image_Å": 16.3, "means_over_directions_in_HSE06": {"optical_permittivity": 11.22, "static_permittivity": 11.2}, "masses_of_one_band_and_valley_in_HSE06": {"electron": {"density_of_states": 0.32, "harmonic_mean": 0.26}, "hole": {"density_of_states": 0.57, "harmonic_mean": 0.22}}}, "notes_on_the_results": {"notes_with_values_in_HSE06_unless_they_name_another_method": ["In HSE06 and DD-r²SCAN the level stops moving along the line before it reaches the valence band. An excited state, which an extended curve may follow, or other motions could still take it there, so this doesn't show that holes are captured slowly.", "In r²SCAN the carrier's orbital reaches across much of the cell, so its values may depend on the cell's size."]}, "run_times": ["HSE06 relaxation and search for lower electronic states in our DFT code, 3 runs (216 atoms): 26 to 34 s each on one H100.", "HSE06 in our DFT code: both charges' relaxations, the points of both curves, and the searches for lower electronic states (216 atoms): 264 s on one H100.", "HSE06 relaxation of the perfect supercell, and band edges in the primitive cell, in our DFT code (216 atoms): 23 s on one H200.", "HSE06 electron–phonon couplings with the band edges in our DFT code (216 atoms): 236 s on one H100.", "DD-r²SCAN in our DFT code: both charges' relaxations, the points of both curves, and the searches for lower electronic states (216 atoms): 459 s on one H100.", "DD-r²SCAN relaxation of the perfect supercell, and band edges in the primitive cell, in our DFT code (216 atoms): 19 s on one H200.", "HISS in our DFT code: both charges' relaxations, the points of both curves, and the searches for lower electronic states (216 atoms): 271 s on one H100.", "HISS relaxation of the perfect supercell, and band edges in the primitive cell, in our DFT code (216 atoms): 29 s on one H100.", "r²SCAN in our DFT code: both charges' relaxations, the points of both curves, and the searches for lower electronic states (216 atoms): 2,854 s on 32 vCPUs (AMD EPYC 9755).", "r²SCAN relaxation of the perfect supercell, and band edges in the primitive cell, in our DFT code (216 atoms): 34 s on 32 vCPUs (AMD EPYC)."]}